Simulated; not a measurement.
{"formula": "AgCu3F6", "space_group": "C2/m", "property": "Bader charges", "method": {"name": "r²SCAN+U (U = 3 eV on Cu), with Bader's analysis of the density", "program": "our DFT code", "known_error": "In our tests on over 100 crystals, our DFT code's and VASP's mean charges of an element differed by 0.01 e in the median, and by about 0.3 e at most, in perchlorates, where our DFT code's match a calculation with all the electrons."}, "notes": ["Sites are numbered by element in the order of the structure's list, and are given only where an element's atoms differ by 0.05 e or more.", "A Bader charge is not an oxidation state: in a salt it's usually smaller, and in an alloy it also counts how the atoms share the space.", "Our own script averages the atoms' charges, and gives any maximum of the density on a bond between two like atoms of a non-metal or metalloid to those atoms.", "The remaining notes are on the crystal's structure and ground state.", "In our tests on five chlorides and bromides, the gap in r²SCAN with a U was up to 1.5 eV too narrow. We have tested no fluoride, whose gap may be several eV too narrow.", "r²SCAN+U can choose the wrong magnetic order, or give one to a crystal that really has none.", "Where Cu is beyond divalent, the gap and the moments can be false: r²SCAN with a U gave both to LaCuO₃, whose films are paramagnetic metals (Wang et al., arXiv:2504.07369, 2025).", "With a U, an order of the d orbitals can distort a crystal far more than it really does."], "structure": {"cell": {"a": 10.817, "b": 7.307, "c": 3.142, "beta": 92.59}, "sites": [["Ag", "2a", 0, 0, 0], ["Cu", "2b", 0, 0.5, 0], ["Cu", "4f", 0.25, 0.25, 0.5], ["F", "4i", 0.1895, 0, 0.4673], ["F", "8j", 0.1242, 0.2966, 0.8944]], "relaxed_in": "r²SCAN+U (U = 3 eV on Cu)", "starting_structure": "a calculated one from the Alexandria database"}, "values": {"mean_charges_e": {"Ag": 0.8, "Cu": 1.22, "F": -0.74}, "charges_of_unlike_sites_e": {"Cu1": 0.87, "Cu2": 1.39}, "mean_basin_volumes_Å3": {"Ag": 18.1, "Cu": 10.7, "F": 12.3}}, "ground_state": {"method": "r²SCAN+U", "program": "our DFT code", "energy_above_hull_meV_per_atom": 90, "magnetic_order": "antiferromagnetic"}, "notes_on_the_results": {"notes": ["The remaining notes are on the crystal's structure and ground state.", "The crystal's relaxation began in space group Cmmm with 10 atoms in the primitive cell, and didn't keep that symmetry."]}, "run_times": {"this_property": ["Our DFT code, r²SCAN+U single point with Bader charges (10 atoms, 300 k-points, spin-polarised): 35 s on 16 vCPUs (AMD EPYC)."]}}